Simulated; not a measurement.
{"formula": "HgMn3Cl8", "space_group": "R-3m", "property": "electric field gradients and quadrupole couplings", "method": {"name": "r²SCAN+U+rVV10 (U = 1.7 eV on Mn)", "program": "dft", "known_error": "These runs use the DFT code's usual PAW data, as the ground state did."}, "notes": ["The gradients are for atoms at rest. Vzz is the tensor's principal value of largest size. A coupling is the size of eQVzz/h, for the isotope's tabulated quadrupole moment Q (Stone, IAEA, INDC(NDS)-0833, 2021). A site's number counts its element's sites in the structure's order.", "Spin–orbit coupling is left out, which can move the gradients at and beside Hg. In our tests it moved some heavy elements' by next to nothing, and Bi's in Bi₂Se₃ by over half.", "We haven't compared a gradient at Hg with measurement, so the known error doesn't cover it.", "The gradients are those of the magnetic state, whose order, uneven filling of the orbitals or slight distortion can give a site a gradient or an asymmetry that the structure's symmetry forbids. Where it makes a site's atoms differ, the largest is given. An NQR line leaves out the hyperfine field of that order, which would split it.", "The remaining notes are on the crystal's structure and ground state.", "In our tests on five chlorides and bromides, the gap in r²SCAN with a U was up to 1.5 eV too narrow.", "r²SCAN+U+rVV10 can choose the wrong magnetic order, or give one to a crystal that really has none."], "caution": "Some of these results are doubtful; see the notes after them.", "structure": {"cell": {"a": 7.497, "c": 17.432}, "sites": [["Hg", "3a", 0, 0, 0], ["Mn", "9e", 0.5, 0, 0], ["Cl", "6c", 0, 0, 0.2538], ["Cl", "18h", 0.1595, 0.8405, 0.5855]], "relaxed_in": "r²SCAN+U+rVV10 (U = 1.7 eV on Mn)", "starting_structure": "a calculated one from the Alexandria database"}, "values": {"sites": {"Hg": {"Vzz_1e21_V_per_m2": 5.14, "asymmetry": 0.0, "Vzz_axis": "along c", "isotope": "201Hg", "quadrupole_coupling_size_MHz": 48.1, "highest_NQR_line_MHz": 24.1}, "Mn": {"Vzz_1e21_V_per_m2": 0.96, "asymmetry": 0.77, "isotope": "55Mn", "quadrupole_coupling_size_MHz": 7.65, "highest_NQR_line_MHz": 2.1}, "Cl1": {"Vzz_1e21_V_per_m2": -3.06, "asymmetry": 0.0, "isotope": "35Cl", "quadrupole_coupling_size_MHz": 6.04, "highest_NQR_line_MHz": 3.02}, "Cl2": {"Vzz_1e21_V_per_m2": -3.39, "asymmetry": 0.84, "isotope": "35Cl", "quadrupole_coupling_size_MHz": 6.69, "highest_NQR_line_MHz": 3.72}}}, "ground_state": {"method": "r²SCAN+U+rVV10", "program": "dft", "energy_above_hull_meV_per_atom": 15, "magnetic_order": "antiferromagnetic", "kind_of_order_is_decided_in_this_method": false}, "notes_on_the_results": {"notes": ["Where the asymmetry is near 1, Vzz's sign and axis say little.", "The remaining notes are on the crystal's structure and ground state.", "The crystal's relaxation began in space group C2/m with 12 atoms in the primitive cell, and ended within 0.03 Å of the higher symmetry of space group R-3m.", "The magnetic order is undecided, since the lowest states are too close to rank with confidence.", "The gap depends on the order: in r²SCAN+U+rVV10 and on the same k-points, another state, with a net moment of 15.0 μB per formula unit, has a gap that is 0.09 eV narrower."]}, "run_times": {"this_property": ["r²SCAN+U+rVV10 single point with electric field gradients (24 atoms, 98 k-points, spin-polarised): 75 s on 4 vCPUs (Intel Xeon)."]}}